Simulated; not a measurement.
{"property": "capture of carriers at a defect's level", "host": "SiGe, ordered as zinc blende (the real alloy is random)", "formula": "SiGe", "space_group": "F-43m", "defect": "C on a site of Si next to an interstitial F", "symbol": "C_Si–F_i", "level": "(+1/0)", "series": ["Capture at the levels of C_Si–F_i in SiGe, ordered as zinc blende (the real alloy is random)", "Capture at the (+1/0) level of C_Si in SiGe, ordered as zinc blende (the real alloy is random), alone and with a neighbouring defect", "Capture at the (+1/0) level of F_i in SiGe, ordered as zinc blende (the real alloy is random), alone and with a neighbouring defect"], "method": "Every value is calculated by DFT, and not measured, in our plane-wave PAW DFT code. Each is under its method's name: the screened hybrid HSE06; DD-r²SCAN, which is r²SCAN with a share of 1/ε∞ = 0.081 of unscreened exact exchange; the middle-range hybrid HISS; or plain r²SCAN, whose gap is too narrow. The cell has 216 sites, on r²SCAN's lattice, with a shifted 2×2×2 k-mesh and smooth cutoffs centred on 510 eV (HSE06 and HISS) and 570 eV (DD-r²SCAN and r²SCAN). The defect's runs and the band edges take large frozen cores for Ge. Each charge's start came from a search of many sites, shapes and spins in r²SCAN and HSE06, on an earlier build. HSE06 relaxed those starts. To find two states that a downhill path joins, one charge's structure is then given the other charge and relaxed. Each method relaxed both states at those spins, and followed each along the line through the minima, with closed shells kept unpolarised. Lower electronic states were searched for at both minima's structures, and not at the other points. The points take a looser SCF tolerance than the default, which moved a test's energy by under 0.2 meV. Where the carrier leaves its orbital on the defect, the difference of the two curves is extended as a straight line. Levels have Kumagai and Oba's correction (Phys. Rev. B 89, 195205), and count from that method's own band edges. Cross-sections follow Alkauskas, Yan and Van de Walle (Phys. Rev. B 90, 075202), on each method's anharmonic curves. All take HSE06's electron–phonon coupling with the bands within 26 meV of the edge, uncorrected for the cell's charge, and a point charge's Sommerfeld factor at HSE06's harmonic mean mass. That analysis is by our own code. There is no spin–orbit coupling, dispersion term, vibrational entropy or narrowing of the gap by vibrations.", "lab_check": {"result": "This kind missed most of the marks that were set before it was compared with measurements. Only its levels passed. The figures are HSE06's, mostly for Si, Ge and GaN, and no gate oxide or silicon nitride was checked.", "levels": "Passed in HSE06 and DD-r²SCAN, and missed in the other two. 55 of 57 were found, and missed by 0.13 eV on average (10% of the gap), and by up to 0.67. DD-r²SCAN's missed by 0.13, HISS's by 0.18 and r²SCAN's by 0.28. Differences within a host missed by 0.14 eV, which is 90% of their mean size, though those over 0.2 eV had the right sign in 93% of pairs. The only three in oxides (Ga₂O₃ and ZnO) were all about 0.4 eV too shallow (34 to 71% of their depth). HSE06's gaps of GaN and AlN are 8% too narrow, and the other hybrids' 5 to 16% too wide. Oxides' gaps may be further off.", "relaxation_energies": "Missed. 20 were too large by 0.17 eV on average (53% of the measured mean), as an offset and not a factor, and the other hybrids' were larger still. In GaN about 0.07 eV of that comes from how the measured ones are defined. Changes within a host were good to 28%, and those over 0.1 eV had the right sign in 96% of pairs. Ten phonon energies were 37% too low, largely as they leave out the ions beyond the cell.", "light": "Missed. All 16 energies were too low, by 0.45 eV on average (17%; DD-r²SCAN's missed by 12% and HISS's by 11%) and by up to 1.3 in ZnO, though changes over 0.2 eV within a host all had the right sign. Ten widths in GaN were within 11% on average, but their order was unreliable.", "cross_sections": "Missed badly. 30 of 44 got a value. The 16 that release under three times their relaxation energy were off by a median factor of 10, and by up to 10⁵. The other 14 were off by a median factor of about 6,000, and by up to 10¹⁰ or more, nearly all too low, as were all 7 at attractive centres.", "barriers": "Missed. The cross-sections' own had a value for only 11, which missed by 0.02 eV on average, or as much as their size. Of the 16 classical barriers on the curves, 8 were under 0.1 eV, and the rest were 0.12 to 2.3 eV. So a high barrier or a small cross-section here doesn't show that the real capture is slow."}, "known_error": "A random sample, of 69 levels of 25 defects, was repeated in HSE06 in a cell about twice as large, at one k-point. In gaps over 2 eV the levels moved by 0.3% of the gap on average, the relaxation energies by 1.5% of their mean and the barriers by 5% of theirs. In narrower gaps those were 1.3%, 7% and 27%, the last mostly in a few cases. Cross-sections typically moved under twofold, but at worst by over 10⁵ (in Ge). By the later, fuller set of those repeats, about one in nine distances between the minima, and one in seven Huang–Rhys factors, moved by 10% or more. Searching 26 crossings in all coordinates changed their barriers by about 20% of their mean, and lowered 5 by over 0.1 eV. In a small cell, VASP's HSE06 repeated 172 sums of the two relaxation energies to 0.3% of their mean in the wider gaps, and to 0.5% in the narrower. In one more it ended in another electronic state, and was 55% higher. A barrier that rests on an extended curve is rough. Searching 61 defects again, with three times the random moves, found a lower state at 7 of their 183 stable charges (4%).", "definitions": "Q is the mass-weighted distance along the straight line from the higher charge's minimum (x = 0) to the lower's (x = 1). A charge's relaxation energy is its energy at the other's structure above its own minimum. Its phonon energy is from the cell's curvature along Q about that minimum, and its Huang–Rhys factor counts the phonons in its relaxation. A barrier on the curves is the least classical energy at which the two states meet, with the carrier at its band's edge. Tunnelling or a crossing off the line can make a real activation energy far lower, and a repulsive centre's field adds to it. Marcus's is (released − λ)²/4λ, for the mean relaxation energy λ, where the two are within twofold. A capture is inverted if it releases more than the final charge's relaxation energy. Light's energies are vertical ones, between the level and that band's edge. They're given where they lie in the gap and both charges keep the carrier on the defect, and don't show that it glows. A width is at half height, for a Gaussian. It takes one vibration along the line for all those in the cell, and so is narrower than they would give wherever soft and stiff ones both take part. A cross-section is for direct capture by many phonons alone, into one final structure, and is the coefficient over √(3kT/m), with the density-of-states mass. It leaves out capture through excited or hydrogen-like states, other vibrations, Auger capture and light, so a real one can be far larger. The carrier is taken to be in its band, though many oxides trap holes by themselves. A host's atom between the sites, with an empty site beside it, has sometimes just swung aside by about 1 Å, with its bonds whole. A small v is a vacancy.", "notes_with_values_in_HSE06_unless_they_name_another_method": ["Some of these results are doubtful; see the notes after them."], "band_gap_eV": {"HSE06": 1.09, "DD-r²SCAN": 1.1, "HISS": 1.35, "r²SCAN": 0.77}, "level_above_valence_band_eV": {"HSE06": 0.75, "DD-r²SCAN": 0.68, "HISS": 0.99, "r²SCAN": 0.49}, "distance_between_the_minima_u½Å": {"HSE06": 2.53, "DD-r²SCAN": 2.48, "HISS": 2.51, "r²SCAN": 2.42}, "longest_move_of_an_atom_Å": {"HSE06": 0.26, "DD-r²SCAN": 0.26, "HISS": 0.27, "r²SCAN": 0.25}, "states": [{"charge": 1, "net_spin_μB": 0, "structure_in_HSE06": "One F lies between the sites, with 1 Si at 1.70 Å and 1 Ge at 1.96 Å. One C lies on a 4-fold site of Si, with 4 Ge at 2.00 to 2.11 Å. Those two atoms are 2.96 Å apart. Of the host's other atoms, these have drawn apart: Si–Ge from 2.40 to 3.65 Å.", "relaxation_energy_eV": {"HSE06": 0.3, "DD-r²SCAN": 0.3, "HISS": 0.34, "r²SCAN": 0.27}, "phonon_energy_meV": {"HSE06": 22, "DD-r²SCAN": 22, "HISS": 23, "r²SCAN": 21}, "Huang_Rhys_factor": {"HSE06": 14.0, "DD-r²SCAN": 14.0, "HISS": 15.0, "r²SCAN": 13.0}}, {"charge": 0, "net_spin_μB": 1, "structure_in_HSE06": "One F lies between the sites, with 1 Si at 1.65 Å. One C lies on a 4-fold site of Si, with 4 Ge at 2.04 to 2.09 Å. One Ge lies between the sites, with 1 C at 2.04 Å, 1 F at 2.18 Å, 2 Si at 2.43 Å and 1 Ge at 2.86 Å. A 4-fold site of Ge is empty, 1.22 Å from the F, 2.54 Å from the C and 1.04 Å from the Ge.", "relaxation_energy_eV": {"HSE06": 0.23, "DD-r²SCAN": 0.23, "HISS": 0.25, "r²SCAN": 0.19}, "phonon_energy_meV": {"HSE06": 18, "DD-r²SCAN": 18, "HISS": 19, "r²SCAN": 18}, "Huang_Rhys_factor": {"HSE06": 12.0, "DD-r²SCAN": 12.0, "HISS": 13.0, "r²SCAN": 11.0}}], "electron_capture": {"reaction": "C_Si–F_i(+1) + e⁻ → C_Si–F_i(0)", "centre": "attractive", "energy_released_eV": {"HSE06": 0.35, "DD-r²SCAN": 0.42, "HISS": 0.36, "r²SCAN": 0.29}, "barrier_rests_on_an_extended_curve_in": "HSE06, DD-r²SCAN, HISS and r²SCAN", "barrier_on_the_curves_eV": {"HSE06": 0.03, "DD-r²SCAN": 0.07, "HISS": 0.02, "r²SCAN": 0.03}, "Marcus's_barrier_eV": {"HSE06": 0.01, "DD-r²SCAN": 0.02, "HISS": 0.0, "r²SCAN": 0.0}, "emitted_light_eV": {"HSE06": 0.12, "DD-r²SCAN": 0.19, "HISS": 0.1, "r²SCAN": 0.1}, "its_width_at_0_K_eV": {"DD-r²SCAN": 0.13}, "absorbed_light_that_frees_the_carrier_eV": {"HSE06": 0.64, "DD-r²SCAN": 0.72, "HISS": 0.7, "r²SCAN": 0.56}, "direct_multiphonon_cross_section_at_300_K_cm²": {"HSE06": 4.3e-14, "DD-r²SCAN": 2.4e-14, "HISS": 3.5e-14, "r²SCAN": 4.8e-14}, "its_range_among_the_hybrids_in_decades": 0.3, "in_HSE06": {"coupling_eV_per_u½Å": 0.062, "coupling_taken_at": "C_Si–F_i(+1)", "Sommerfeld_factor_at_300_K": 6.7, "coefficient_at_300_K_cm³_per_s": 8.7e-07, "cross_section_cm²": {"150 K": 5.6e-14, "450 K": 3.4e-14}, "its_activation_energy_near_300_K_eV": -0.01}}, "hole_capture": {"reaction": "C_Si–F_i(0) + h⁺ → C_Si–F_i(+1)", "centre": "neutral", "energy_released_eV": {"HSE06": 0.75, "DD-r²SCAN": 0.68, "HISS": 0.99, "r²SCAN": 0.49}, "barrier_rests_on_an_extended_curve_in": "r²SCAN", "barrier_on_the_curves_eV": {"HSE06": 0.22, "DD-r²SCAN": 0.15, "HISS": 0.47, "r²SCAN": 0.04}, "Marcus's_barrier_eV": {"HSE06": 0.22, "DD-r²SCAN": 0.16, "HISS": 0.41, "r²SCAN": 0.07}, "emitted_light_eV": {"HSE06": 0.45, "DD-r²SCAN": 0.38, "HISS": 0.65, "r²SCAN": 0.22}, "its_width_at_0_K_eV": {"HSE06": 0.17, "DD-r²SCAN": 0.18, "HISS": 0.19, "r²SCAN": 0.17}, "absorbed_light_that_frees_the_carrier_eV": {"HSE06": 0.97, "DD-r²SCAN": 0.91, "HISS": 1.25, "r²SCAN": 0.68}, "direct_multiphonon_cross_section_at_300_K_cm²": {"HSE06": 5.9e-18, "DD-r²SCAN": 4e-17, "HISS": 1.2e-20, "r²SCAN": 8.5e-16}, "its_range_among_the_hybrids_in_decades": 3.5, "in_HSE06": {"coupling_eV_per_u½Å": 0.0067, "coupling_taken_at": "C_Si–F_i(+1)", "Sommerfeld_factor_at_300_K": 1.0, "coefficient_at_300_K_cm³_per_s": 1e-10, "cross_section_cm²": {"150 K": 2.1e-19, "450 K": 3.3e-17}, "its_activation_energy_near_300_K_eV": 0.12}}, "agreement_between_methods": {"the_level_lies": {"in the gap's upper half": "HSE06, DD-r²SCAN, HISS and r²SCAN"}, "the_lower_barrier_on_the_curves_is": {"the electron's": "HSE06, DD-r²SCAN and HISS", "neither, within 0.05 eV or both too high": "r²SCAN"}, "the_electron's_capture_is": {"inverted": "HSE06, DD-r²SCAN, HISS and r²SCAN"}, "the_hole's_capture_is": {"inverted": "HSE06, DD-r²SCAN, HISS and r²SCAN"}, "range_of_λ_among_the_hybrids_as_percent_of_its_mean": 13}, "atoms_in_HSE06": {"orbital_that_takes_the_carrier": "By Löwdin's projections at x = 0.5 and one k-point, which can make like atoms differ, it has 32% on Ge1 (mostly p), and 11% on the half of the atoms that is furthest from the defect.", "bonds_and_near_distances_that_change_most_Å_from_+1_to_0": ["F1–Ge1 1.958 → 2.182", "Ge2–Ge1 3.063 → 2.861", "Si1–F1 1.698 → 1.647", "C1–Ge1 2.001 → 2.037", "Ge3–C1 2.109 → 2.077", "Ge4–C1 2.109 → 2.077"], "columns": "atom | place at x = 0, in Å from the defect's middle | move to x = 1, in Å | moments at x = 0 and 1, in μB", "nearest_atoms": ["F1 | -0.19 1.04 1.04 | -0.05 -0.01 -0.01 | 0.00 0.02", "C1 | 0.19 -1.04 -1.04 | 0.05 -0.02 -0.02 | 0.00 0.05", "Si1 | 0.55 2.12 2.12 | -0.04 -0.05 -0.05 | 0.00 0.01", "Ge1 | -1.31 -0.10 -0.10 | -0.14 -0.16 -0.16 | 0.00 0.27", "Ge2 | -1.00 -2.25 -2.26 | 0.02 0.00 0.00 | 0.00 0.04", "Ge3 | 1.42 0.26 -2.17 | 0.02 -0.02 0.01 | 0.00 0.02", "Ge4 | 1.42 -2.16 0.25 | 0.02 0.01 -0.02 | 0.00 0.02", "Ge5 | 1.74 0.47 3.33 | -0.01 0.00 -0.02 | 0.00 0.00", "Ge6 | 1.74 3.33 0.47 | -0.01 -0.01 0.00 | 0.00 0.00", "Si2 | -2.55 -1.06 1.76 | 0.01 0.04 0.01 | 0.00 0.07", "Si3 | -2.55 1.76 -1.06 | 0.01 0.01 0.04 | 0.00 0.07"]}, "curves_in_HSE06": {"columns": "x | Q in u½Å | the cell's energy in eV above its own minimum, of C_Si–F_i(+1) | of C_Si–F_i(0). Brackets mark a point that the curve leaves out, as one charge's electrons are changing their state there or before it, and a dash one that wasn't obtained.", "points": ["-1.99 | -5.04 | 2.676 | –", "-1.59 | -4.03 | 1.464 | –", "-1.15 | -2.92 | 0.659 | –", "-0.65 | -1.64 | 0.179 | (0.546)", "0.00 | 0.00 | 0.000 | 0.226", "0.25 | 0.63 | 0.021 | 0.131", "0.50 | 1.26 | 0.081 | 0.060", "0.75 | 1.90 | 0.175 | 0.015", "1.00 | 2.53 | 0.298 | 0.000", "1.76 | 4.45 | 0.836 | 0.154", "2.49 | 6.29 | 1.552 | 0.611", "3.23 | 8.17 | 2.448 | 1.398", "4.03 | 10.19 | (3.608) | 2.583"]}, "host_crystal": {"primitive_cell_Å": ["2.7734 -2.7734 0.0000", "-2.7734 0.0000 -2.7734", "2.7734 2.7734 0.0000"], "supercell_matrix": [[3, 6, 3], [3, 0, 3], [3, 0, -3]], "nearest_image_Å": 16.6, "means_over_directions_in_HSE06": {"optical_permittivity": 12.37, "static_permittivity": 12.4}, "masses_of_one_band_and_valley_in_HSE06": {"electron": {"density_of_states": 0.33, "harmonic_mean": 0.26}, "hole": {"density_of_states": 0.46, "harmonic_mean": 0.16}}}, "notes_on_the_results": {"notes_with_values_in_HSE06_unless_they_name_another_method": ["The search for starts, in HSE06 or r²SCAN, met a state a little under its own lowest C_Si–F_i(+1), at this charge or another, in which the host had rearranged further or another defect had formed. That state wasn't taken as a start.", "C_Si–F_i(0) is never the lowest charge (a negative U), by at least 0.11 eV: +1 and -1 are equal at 0.63 eV from the valence band's edge."]}, "run_times": ["HSE06 relaxation and search for lower electronic states in our DFT code, 3 runs (217 atoms): 51 to 73 s each on one H100.", "HSE06 in our DFT code: both charges' relaxations, the points of both curves, and the searches for lower electronic states (217 atoms): 581 s on one H100.", "HSE06 relaxation of the perfect supercell, and band edges in the primitive cell, in our DFT code (216 atoms): 23 s on one H200.", "HSE06 electron–phonon couplings with the band edges in our DFT code (217 atoms): 258 s on one H100.", "DD-r²SCAN in our DFT code: both charges' relaxations, the points of both curves, and the searches for lower electronic states (217 atoms): 967 s on one H100.", "DD-r²SCAN relaxation of the perfect supercell, and band edges in the primitive cell, in our DFT code (216 atoms): 24 s on one H200.", "HISS in our DFT code: both charges' relaxations, the points of both curves, and the searches for lower electronic states (217 atoms): 598 s on one H100.", "HISS relaxation of the perfect supercell, and band edges in the primitive cell, in our DFT code (216 atoms): 33 s on one H100.", "r²SCAN in our DFT code: both charges' relaxations, the points of both curves, and the searches for lower electronic states (217 atoms): 5,857 s on 32 vCPUs (Intel Xeon 6975P-C).", "r²SCAN relaxation of the perfect supercell, and band edges in the primitive cell, in our DFT code (216 atoms): 63 s on 32 vCPUs (AMD EPYC)."]}